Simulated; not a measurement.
{"formula": "RbK2US4", "space_group": "P2/m", "property": "band gap", "method": {"name": "HSE06, without phonons or spin–orbit coupling", "program": "dft", "known_error": "We have no test on such magnets, and in our tests on four magnetic dioxides of actinides HSE06 missed the measured gap by 0.3 eV on average."}, "notes": ["Whether the gap is direct is judged in the zone of the magnetic cell, which is twice as large as the crystal's primitive cell and folds its bands.", "Spin–orbit coupling, which is left out, splits a partly filled f shell, and may change this gap markedly.", "The remaining notes are on the crystal's structure and ground state.", "A partly filled 5f shell has several states in r²SCAN, and a calculation can end in one that is up to 0.1 eV per atom above the lowest, with another gap and another ranking of the magnetic orders.", "The ground state's moments on uranium are the spins alone, without the orbital moments that spin–orbit coupling brings. The real moments on uranium, and their order, may be quite different, or they may vanish.", "r²SCAN puts the filled 5f levels of uranium too high and the empty ones too low, so the real gap may be much wider than r²SCAN's.", "r²SCAN+rVV10 can choose the wrong magnetic order, or give one to a crystal that really has none."], "values": {"band_gap_eV": 2.22, "gap_type": "indirect", "least_direct_gap_eV": 2.31, "band_gap_with_spin_orbit_eV": null}, "structure": {"cell": {"a": 7.565, "b": 4.191, "c": 7.844, "beta": 110.06}, "sites": [["Rb", "1a", 0, 0, 0], ["K", "1e", 0.5, 0.5, 0], ["K", "1g", 0.5, 0, 0.5], ["U", "1f", 0, 0.5, 0.5], ["S", "2m", 0.2055, 0, 0.6994], ["S", "2n", 0.2056, 0.5, 0.3074]], "relaxed_in": "r²SCAN+rVV10", "starting_structure": "a calculated one from the Alexandria database"}, "ground_state": {"method": "r²SCAN+rVV10", "program": "dft", "energy_above_hull_meV_per_atom": 52, "band_gap_eV": 1.12, "band_gap_with_spin_orbit_eV": 0.81, "magnetic_order": "antiferromagnetic"}, "notes_on_the_results": {"notes": ["HSE06 with spin–orbit coupling isn't set up here for magnets. The change that the coupling makes in r²SCAN+rVV10 would leave a gap of 1.91 eV, but what it does to this partly filled shell there needn't hold in HSE06."]}, "run_times": {"this_property": ["HSE06 single point with band energies, 2 runs (16 atoms, 20 k-points, bands at 7 k-points, spin-polarised): 12 min each on 16 vCPUs (Intel Xeon).", "PBEsol+U single point, 2 runs (16 atoms, 6 k-points, spin-polarised): 15 to 18 s each on 4 vCPUs (Intel Xeon).", "PBEsol+U search for the lowest filling of the orbitals (16 atoms, 6 k-points, spin-polarised, light settings): 18 s on 4 vCPUs (Intel Xeon).", "Together these used 6.4 vCPU-hours."]}}